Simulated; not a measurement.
{"material": "amorphous Fe₅₄Co₃₄Zr₁₂", "nominal_atomic_percent": {"Co": 34.0, "Fe": 54.0, "Zr": 12.0}, "how_its_cells_were_made": "The learned potential PET-OMat-S 1.0 cooled 4 melts of about 100 atoms (starting temperature 1600 to 1800 K) at 13 to 14 K/ps, with its pressure corrected to DFT's, to 45% of their starting temperature, and then to 300 K in a few ps. VASP, in r²SCAN at one k-point, with collinear spin from a ferromagnetic start, then relaxed each glass's atoms and volume at 0 K. So fast a quench leaves more disorder than a real glass has, and the composition may really crystallise or unmix.", "cell": "Number 3 of 4. One cell's values scatter about the glass's.", "atoms_in_the_cell": {"Co": 34, "Fe": 54, "Zr": 12}, "structure": {"method": "A learned potential's quench, relaxed in r²SCAN by VASP.", "cubic_cell_side_angstrom": 10.887, "positions_angstrom": {"Co": [[2.83, 10.45, 7.74], [3.98, 0.18, 5.65], [2.1, 3.0, 2.96], [0.87, 3.7, 7.04], [1.31, 0.82, 1.48], [8.65, 1.98, 9.89], [5.62, 0.24, 1.32], [6.71, 7.67, 6.44], [7.78, 1.02, 1.28], [5.24, 0.61, 7.59], [9.53, 4.16, 10.74], [8.2, 5.94, 7.21], [0.42, 9.2, 0.82], [7.87, 7.61, 0.18], [1.85, 2.01, 5.35], [1.03, 6.04, 5.49], [6.88, 7.2, 2.23], [1.92, 7.71, 8.35], [10.84, 1.66, 3.42], [7.71, 3.71, 6.19], [7.37, 9.68, 2.03], [8.52, 8.14, 8.24], [7.24, 8.61, 4.19], [1.37, 10.66, 5.4], [9.98, 1.95, 0.89], [9.79, 4.91, 5.82], [3.02, 9.34, 3.91], [4.29, 2.21, 4.24], [4.76, 4.51, 10.66], [2.63, 0.72, 3.5], [5.18, 8.79, 2.74], [6.32, 2.28, 2.84], [0.9, 10.0, 3.09], [4.11, 6.86, 6.71]], "Fe": [[3.38, 6.08, 9.58], [5.49, 6.49, 4.24], [4.38, 4.55, 8.07], [1.73, 9.71, 9.64], [2.29, 1.22, 9.76], [2.4, 4.88, 0.87], [3.88, 8.44, 9.65], [3.15, 7.05, 4.36], [10.75, 4.02, 2.12], [10.57, 7.98, 9.78], [0.67, 8.17, 4.7], [5.83, 9.01, 0.24], [1.16, 2.88, 0.41], [2.6, 8.67, 6.2], [5.48, 0.04, 3.71], [4.7, 2.32, 9.23], [0.5, 3.77, 4.56], [6.59, 9.57, 8.84], [8.75, 5.62, 1.89], [5.36, 2.87, 6.7], [6.23, 2.86, 0.46], [8.24, 0.63, 3.63], [7.01, 5.4, 0.26], [1.92, 7.47, 0.04], [10.56, 6.6, 7.46], [4.75, 9.09, 7.43], [3.07, 2.18, 7.32], [0.99, 0.99, 7.65], [2.68, 3.62, 9.49], [8.89, 6.12, 9.59], [4.17, 4.24, 2.74], [8.77, 3.62, 3.93], [2.23, 5.58, 7.48], [10.84, 6.42, 1.06], [10.33, 5.93, 3.7], [9.45, 4.05, 8.03], [9.43, 0.5, 8.33], [1.79, 5.42, 3.09], [1.56, 7.73, 2.47], [9.2, 7.72, 5.6], [6.81, 1.7, 5.19], [5.99, 5.38, 6.48], [7.4, 1.62, 7.68], [8.23, 3.28, 1.6], [9.89, 10.82, 2.0], [6.46, 4.82, 2.41], [0.05, 2.57, 9.14], [4.36, 10.78, 9.74], [7.86, 5.99, 4.47], [5.01, 8.79, 5.1], [9.97, 10.15, 4.66], [6.56, 0.87, 9.97], [0.09, 0.38, 10.33], [6.05, 3.96, 4.5]], "Zr": [[0.65, 5.29, 9.61], [9.45, 8.23, 2.65], [9.81, 1.84, 5.98], [6.04, 6.87, 9.0], [7.58, 10.16, 6.32], [3.35, 4.4, 5.36], [8.67, 9.97, 10.5], [6.97, 3.9, 8.92], [10.83, 9.37, 7.3], [3.16, 9.82, 1.21], [4.37, 6.7, 1.33], [3.75, 2.1, 1.06]]}}, "density": {"method": "The volume that VASP's r²SCAN gave after the learned potential's quench.", "known_error": "Against 31 measured amorphous metals it was 3% high on average, and its root-mean-square error in a change was 9%.", "g_per_cm3": 7.87}}